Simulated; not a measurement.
{"formula": "SrAu3Ge3", "space_group": "P2_1/m", "property": "electric field gradients and quadrupole couplings", "method": {"name": "r²SCAN", "program": "dft", "known_error": "These runs use's own PAW data, which differ from the ground state's."}, "notes": ["The gradients are for atoms at rest. Vzz is the tensor's principal value of largest size. A coupling is the size of eQVzz/h, for the isotope's tabulated quadrupole moment Q (Stone, IAEA, INDC(NDS)-0833, 2021). A site's number counts its element's sites in the structure's order.", "Spin–orbit coupling is left out, which can move the gradients at and beside Au. In our tests it moved some heavy elements' by next to nothing, and Bi's in Bi₂Se₃ by over half."], "caution": "Some of these results are doubtful; see the notes after them.", "values": {"sites": {"Sr": {"Vzz_1e21_V_per_m2": 1.13, "asymmetry": 0.52, "isotope": "87Sr", "quadrupole_coupling_size_MHz": 8.36, "highest_NQR_line_MHz": 1.36}, "Au1": {"Vzz_1e21_V_per_m2": 32.7, "asymmetry": 0.54, "Vzz_axis": "at 73° to its shortest bond (to Ge)", "isotope": "197Au", "quadrupole_coupling_size_MHz": 433, "highest_NQR_line_MHz": 226}, "Au2": {"Vzz_1e21_V_per_m2": -12.6, "asymmetry": 0.14, "Vzz_axis": "towards a neighbouring Ge", "isotope": "197Au", "quadrupole_coupling_size_MHz": 167, "highest_NQR_line_MHz": 83.6}, "Au3": {"Vzz_1e21_V_per_m2": 33.5, "asymmetry": 0.25, "Vzz_axis": "at 85° to its shortest bond (to Ge)", "isotope": "197Au", "quadrupole_coupling_size_MHz": 443, "highest_NQR_line_MHz": 224}, "Ge1": {"Vzz_1e21_V_per_m2": 10.3, "asymmetry": 0.5, "isotope": "73Ge", "quadrupole_coupling_size_MHz": 49.0, "highest_NQR_line_MHz": 8.0}, "Ge2": {"Vzz_1e21_V_per_m2": -13.2, "asymmetry": 0.06, "isotope": "73Ge", "quadrupole_coupling_size_MHz": 62.5, "highest_NQR_line_MHz": 10.4}, "Ge3": {"Vzz_1e21_V_per_m2": 17.2, "asymmetry": 0.31, "isotope": "73Ge", "quadrupole_coupling_size_MHz": 81.4, "highest_NQR_line_MHz": 13.5}}}, "structure": {"cell": {"a": 8.146, "b": 4.629, "c": 9.464, "beta": 112.38}, "sites": [["Sr", "2e", 0.1468, 0.25, 0.2838], ["Au", "2e", 0.1372, 0.25, 0.9176], ["Au", "2e", 0.556, 0.25, 0.7087], ["Au", "2e", 0.8932, 0.25, 0.4838], ["Ge", "2e", 0.2232, 0.25, 0.6861], ["Ge", "2e", 0.5681, 0.25, 0.4236], ["Ge", "2e", 0.8071, 0.25, 0.9656]], "relaxed_in": "r²SCAN", "starting_structure": "a calculated one from the Alexandria database"}, "ground_state": {"method": "r²SCAN", "program": "dft", "energy_above_hull_meV_per_atom": 137, "magnetic_order": "none"}, "notes_on_the_results": {"notes": ["By Löwdin's projections in the DFT code, Au1's d orbitals hold 9.57 electrons, and dxy + dx²−y² − (dxz + dyz)/2 − dz² is −0.10, with z along the axis of Vzz; Au2's d orbitals hold 9.55 electrons, and dxy + dx²−y² − (dxz + dyz)/2 − dz² is +0.01, with z along the axis of Vzz; Au3's d orbitals hold 9.59 electrons, and dxy + dx²−y² − (dxz + dyz)/2 − dz² is −0.08, with z along the axis of Vzz. These counts move charge from anions to cations, so they compare only between sites with like neighbours, and to about 0.03 electron. A positive imbalance makes Vzz more positive, but uneven p orbitals, which aren't counted, often outweigh it.", "The gradient at Au1, Au2 and Au3 is less sure than the known error says. Those of linear gold(I) were 11 to 38% too small, and those of square-planar gold(III) up to 1.9 mm/s off, most of all where the measured one is near zero.", "At Sr, Ge1, Ge2 and Ge3, a coarser mesh of k-points may change the gradient by up to a quarter, or by 0.04 × 10²¹ V/m² where it is small."]}, "run_times": {"this_property": ["r²SCAN single point with electric field gradients (14 atoms, 588 k-points): 91 s on 16 vCPUs (Intel Xeon).", "r²SCAN single point with electric field gradients on a coarser k-mesh as a check (14 atoms, 270 k-points): 56 s on 4 vCPUs (Intel Xeon).", "r²SCAN single point (14 atoms, 270 k-points): 37 s on 16 vCPUs (Intel Xeon).", "Together these used 38 vCPU-minutes."]}}